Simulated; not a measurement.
{"title": "Diffusion of Mg through TaSi₂, by Si vacancies", "series": ["Guests in TaSi₂, on the Si site", "Mg in silicides, on a non-metal's site"], "method": "Plane-wave PAW DFT in our DFT code, in a neutral periodic cell of the ideal crystal, of fixed size, at 0 K, with no zero-point energy or spin–orbit coupling. The learned potential PET-OMat-S 1.0 proposed starting structures, and gives none of the values. r²SCAN relaxed them with quicker settings: a 2×2×2 k-mesh, a smearing of 0.2 eV, coarser grids, larger cores for a host's late metals, and plane waves that fade out around 390 eV. r²SCAN's energies are single points at those structures, on a 5×5×5 mesh (interpolated from a coarser one) with that cutoff at 390 eV and a search for lower electronic and magnetic states, and are extrapolated from a smearing of 0.1 eV to none. PBEsol, RPBE and optB86b-vdW gave single points on the coarse mesh, with spin only where r²SCAN has moments and with those structures stretched to each one's own lattice, and take r²SCAN's correction for the mesh. Tantalum has 13 valence electrons.", "search": "The potential found 33 forms and tried 77 paths between them. r²SCAN then made 19 relaxations, screened the saddles that could matter by single points, and made 8 climbing-image elastic bands, from bent starts. No saddle's vibrations were calculated. The search allows one vacancy, within 5.5 Å of the guest, and at most one host atom on a wrong site, so it leaves out clusters of vacancies. This is diffusion through the perfect lattice, while in a real film grain boundaries are often much faster.", "definitions": "The migration barrier is the highest saddle of the lowest path found on which the guest can travel without end, over the defect's lowest form. The pair has to travel as a whole, so the vacancy must also get round the guest, or leave it and come back. A binding energy is positive where the two attract. The activation energies are the highest saddle over the lone guest on its site, with and without the cost of making the vacancy, and hold at low temperature while few guests are paired. But where a vacancy costs less than the binding energy, most guests on these sites are paired in equilibrium, so the one with equilibrium vacancies counts from the pair, and equals the migration barrier. Clusters aren't allowed for. A guest that prefers another sort of site has to pay that difference too. A removed host atom goes to a reservoir at either of two limits. Each is where the host meets that pure element (body-centred cubic Ta; diamond-cubic Si) or, if that comes first, where the other element's vacancies cost nothing. Each method has its own limits, which are named as in r²SCAN. These are outer bounds, which ignore antisites, the host's other compounds and any that the guest would form. A relaxation volume is by how much the defect would swell the crystal at a fixed shape (which the bulk modulus also assumes), and directions are on the conventional cell's three axes.", "known_errors": "Against measurements, the main method's activation energies with equilibrium vacancies, taken at a pure element's chemical potential or midway between the two and not at these records' narrower limits, were 51% off on average (2.25 eV, and at worst 101% too high, for Mo in MoSi₂) for 10 cases in TiC, ZrC, NbC, NiAl, MoSi₂, TiSi₂, CoSi₂ and TiN, and 9 were too high. That misses our mark for the values. The other functionals erred alike. The cell's size and the search's limits explain a part. The rest, which wasn't tested, is probably that real samples are off stoichiometry, and diffuse by clusters of defects or along boundaries. So diffusion in a real film may be many decades faster. The barrier wasn't checked apart from the other terms. In tests, a final mesh 1.6 times as dense moved 9 barriers by 0.01 eV on average (0.4% of their size, and 0.03 eV at most), and 21 vacancies' formation energies by 0.03 eV on average (1.4% of their size, and 0.13 eV at most). Cells of twice the size moved 14 barriers by 0.09 eV on average (3.0% of their size, and 0.39 eV at most), and 12 vacancies' formation energies by 0.07 eV on average (2.3% of their size, and 0.29 eV at most). VASP in our DFT code's place moved 7 barriers by 0.01 eV on average (0.3% of their size, and 0.02 eV at most), and 4 vacancies' formation energies by 0.01 eV on average (0.3% of their size, and 0.02 eV at most). The search can miss a lower path or form. Of 53 routes that a test searched again, twice as hard and with other potentials, 4 ended with a saddle or a resting form over 0.1 eV lower, and 2 with one that much higher, by up to 23% of the barrier. Binding energies are less sure in proportion. The denser mesh moved 7 of them by 0.03 eV on average (9% of their size, and 0.06 eV at most), and the larger cells moved 10 by 0.04 eV (10%, and 0.14 eV at most).", "host": {"name": "TaSi₂", "structure": "CrSi₂ type", "space_group": "P6_222 (180)", "r²SCAN lattice constants, Å": [4.777, 4.777, 6.556], "r²SCAN bulk modulus, GPa": 196, "supercell": "162 sites, at least 13.11 Å from their images", "formation energy, eV per atom": {"r²SCAN": -0.46, "PBEsol": -0.58, "RPBE": -0.44, "optB86b-vdW": -0.45}, "r²SCAN mean Bader charges, e": {"Ta": 0.94, "Si": -0.47}, "r²SCAN chemical potentials, in eV from the pure elements'": {"Ta-rich": {"Ta": 0.0, "Si": -0.69}, "Si-rich": {"Ta": -1.38, "Si": 0.0}}}, "values": {"migration barrier, eV": {"r²SCAN": 1.03, "PBEsol": 0.98, "RPBE": 0.91, "optB86b-vdW": 0.88}, "vacancy's formation energy, eV": {"against pure Si": {"r²SCAN": 1.99, "PBEsol": 2.31, "RPBE": 1.81, "optB86b-vdW": 1.97}, "Ta-rich": {"r²SCAN": 1.3, "PBEsol": 1.44, "RPBE": 1.15, "optB86b-vdW": 1.29}, "Si-rich": {"r²SCAN": 1.99, "PBEsol": 2.31, "RPBE": 1.81, "optB86b-vdW": 1.97}}, "activation energy with equilibrium vacancies, eV": {"Ta-rich": {"r²SCAN": 2.25, "PBEsol": 2.33, "RPBE": 1.98, "optB86b-vdW": 2.1}, "Si-rich": {"r²SCAN": 2.94, "PBEsol": 3.21, "RPBE": 2.65, "optB86b-vdW": 2.78}}, "binding energy of the lowest pair, eV": {"r²SCAN": 0.08, "PBEsol": 0.09, "RPBE": 0.07, "optB86b-vdW": 0.07}, "activation energy at a fixed concentration of vacancies, eV": {"r²SCAN": 0.95, "PBEsol": 0.89, "RPBE": 0.84, "optB86b-vdW": 0.81}, "r²SCAN binding energy of a pair 5.41 Å apart, partly with the quicker settings, eV": -0.05, "the path's highest hop that moves the guest": {"in which": "the guest moves 2.08 Å", "its top over the lowest pair, eV": {"r²SCAN": 0.51, "PBEsol": 0.45, "RPBE": 0.44, "optB86b-vdW": 0.46}}, "directions": "That barrier is for travel along [0 0 1] or any equivalent. A vacancy that goes further than 5.5 Å from the guest wasn't tried, and might open more directions at that barrier.", "migration barrier in all three dimensions (an upper bound), eV": {"r²SCAN": 1.43, "PBEsol": 1.3, "RPBE": 1.27, "optB86b-vdW": 1.27}, "agreement": "r²SCAN, PBEsol, RPBE and optB86b-vdW put the migration barrier from 0.88 to 1.03 eV, a spread of 15% of r²SCAN's value."}, "rates": {"about": "Each is log₁₀ of a rate in s⁻¹, as ν exp(−E/kT) with that functional's energy. ν is 5.7 THz, the frequency in a sine-shaped well of the limiting hop's r²SCAN height, length and mass. That leaves out the entropy and the number of equivalent hops, which can add two or more decades, and an error of 0.1 eV is 0.75 decades at 400 °C.", "one pair's passages over the highest saddle": {"100 °C": {"r²SCAN": -1.2, "PBEsol": -0.5, "RPBE": 0.4, "optB86b-vdW": 0.9}, "400 °C": {"r²SCAN": 5.0, "PBEsol": 5.4, "RPBE": 5.9, "optB86b-vdW": 6.2}, "800 °C": {"r²SCAN": 7.9, "PBEsol": 8.2, "RPBE": 8.5, "optB86b-vdW": 8.6}}}, "the lowest form, in r²SCAN": {"form": "The guest is on a site of Si, 0.21 Å from its centre. Empty site: Si (2.4 Å from the guest).", "guest's nearest atoms' distances, Å": {"Si": [2.53, 2.53, 2.87, 2.87, 2.92, 2.93], "Ta": [2.76, 2.76, 2.76, 2.76, 3.1]}, "guest's Bader charge, e": 1.56, "guest's Bader volume, Å³": 5.2, "guest's moment, μB": 0.0, "relaxation volume, Å³": 4.9, "atoms around the guest (x y z from it, Å)": "Si 0.17 -1.26 -2.19; Si -1.01 0.77 2.19; Ta -2.23 1.62 0.02; Ta 0.28 -2.74 -0.02; Ta 0.23 1.55 -2.27; Ta 1.46 -0.57 2.27; Si 2.61 -1.18 0.01; Si 0.28 2.86 -0.01; Si -0.98 -1.82 2.06; Si -2.07 0.06 -2.06; Ta 2.68 1.55 0.00; Si 2.62 0.11 -2.16; Si 1.40 2.22 2.16"}, "the highest saddle, in r²SCAN": {"on a hop in which": "an atom of Si moves 2.33 Å", "that atom's nearest atoms' distances, Å": {"Ta": [2.45, 2.48], "Si": [2.53, 2.78, 2.82], "Mg": [2.58]}, "guest's nearest atoms' distances, Å": {"Si": [2.56, 2.58, 2.63, 2.74, 2.75, 3.07, 3.21, 3.23], "Ta": [2.67, 2.72, 2.84, 2.84, 2.86]}, "guest's Bader charge, e": 1.56, "guest's Bader volume, Å³": 4.9, "guest's moment, μB": 0.0, "relaxation volume, Å³": 7.2, "atoms around the guest (x y z from it, Å)": "Si -1.22 0.62 2.17; Si -2.24 -0.75 -1.04; Si -0.10 -1.36 -2.26; Ta 1.24 -0.71 2.26; Ta -0.02 1.43 -2.32; Si 2.40 -1.32 -0.02; Si 0.06 2.75 -0.06; Ta 0.00 -2.84 -0.06; Ta -2.43 1.48 0.03; Ta 2.48 1.43 -0.03; Si -1.21 -1.94 2.04; Si 1.18 2.09 2.13; Si 2.38 -0.02 -2.20"}, "path": {"about": "Energies here are r²SCAN's with the quicker settings, over form A, which is the lowest with the final ones. These hops can be repeated without end, and each round advances the guest by 2.19 Å along [0 0 1] on average.", "forms": {"A": {"energy, eV": 0.0, "form": "The guest is on a site of Si, 0.21 Å from its centre. Empty site: Si (2.4 Å from the guest)."}, "B": {"energy, eV": 0.31, "form": "The guest is on a site of Si, 0.04 Å from its centre. Empty site: Si (3.2 Å from the guest)."}, "C": {"energy, eV": 0.08, "form": "The guest is on a site of Si, 0.24 Å from its centre. Empty site: Si (2.3 Å from the guest)."}}, "hops": [{"from": "A", "to": "B", "in which": "an atom of Si moves 2.33 Å", "top, eV": 1.01}, {"from": "B", "to": "C", "in which": "an atom of Si moves 2.41 Å", "top, eV": 0.81}, {"from": "C", "to": "C", "in which": "the guest moves 2.08 Å", "top, eV": 0.51}, {"from": "C", "to": "B", "in which": "an atom of Si moves 2.41 Å", "top, eV": 0.81}, {"from": "B", "to": "A", "in which": "an atom of Si moves 2.33 Å", "top, eV": 1.01}]}, "run_times": ["r²SCAN relaxation of the perfect supercell, in our DFT code (162 atoms): 145 s on 16 vCPUs (AMD EPYC).", "r²SCAN single points at the full cutoff, on the fine mesh with a search for lower electronic states, and on the coarse mesh, in our DFT code, 12 runs (161 to 162 atoms): 432 to 1,307 s each on 32 vCPUs (AMD EPYC, Intel Xeon).", "single points in PBEsol, RPBE, optB86b-vdW, in our DFT code, 4 runs (161 to 162 atoms): 177 to 5,748 s each on 8 vCPUs (AMD EPYC, Intel Xeon).", "relaxations of a reference crystal or molecule in each functional, in our DFT code, 8 runs (1 to 9 atoms): 5 to 43 s each on 8 vCPUs (AMD EPYC).", "a search for forms and paths with the learned potential PET-OMat-S 1.0, which only proposes structures (161 atoms): 725 s on 8 vCPUs (AMD EPYC).", "a stretch of the search for the lowest path, which is many r²SCAN relaxations and elastic bands, in our DFT code, 2 runs (161 atoms): 1,942 to 2,706 s each on 16 vCPUs (AMD EPYC, Intel Xeon).", "a search for single sites' forms with the learned potential PET-OMat-S 1.0, which only proposes structures, 2 runs (161 to 162 atoms): 65 to 224 s each on 4 vCPUs (Intel Xeon).", "r²SCAN relaxations of one site, in our DFT code, 2 runs (161 to 162 atoms): 250 to 358 s each on 8 vCPUs (AMD EPYC, Intel Xeon)."]}